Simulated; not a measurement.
{"formula": "NiIr2", "space_group": "Immm", "property": "surface energy and work function", "of": {"face": "(0 0 1)", "termination": "half a plane of Ni, with Ir at 1.30 Å beneath it as cut"}, "method": {"name": "r²SCAN on a slab", "program": "dft", "known_error": "In our r²SCAN tests, work functions were 0.2 eV too low on average and up to 0.7 (37 faces of 16 crystals), and five elements' mean surface energies within 21% of measurement; compounds' are untested."}, "notes": ["The slab has no spin, so any moment that Ni would take up at the face is left out.", "The surface stress is rough: in our test on one face of a metal, it went from 0.8 to 1.9 N/m with the mesh and the thickness.", "The cut leaves half of one plane on each side, and a face that ends in a whole plane can have very different values.", "The cut breaks 50.2 Ni–Ir (2.63 Å) and 10.0 Ir–Ir (2.59 Å) bonds per nm², for the two new faces together.", "The slab is bare and stoichiometric. A learned potential (PET-OMat) chose its cut and starting positions, from which r²SCAN relaxed it. A reconstruction may have been missed, and no other thickness was tried.", "The values leave out spin–orbit coupling."], "values": {"surface_energy_J_per_m2": 2.77, "work_function_eV": 4.9, "tensile_surface_stress_averaged_over_directions_N_per_m": 2.1, "outer_atoms_move_out_from_slab_middle_A": {"Ni": -0.18}}, "structure": {"cell": {"a": 2.703, "b": 3.687, "c": 7.849}, "sites": [["Ni", "2a", 0, 0, 0], ["Ir", "4i", 0, 0, 0.3348]], "relaxed_in": "r²SCAN", "starting_structure": "a calculated one, made by putting other elements into a structure from the Materials Project or the Crystallography Open Database and relaxing it with the learned potential PET-OMat", "slab": {"atoms": 24, "thickness_A": 15.7, "surface_cell": {"a": 2.7, "b": 7.37, "gamma": 90.0}}}, "ground_state": {"method": "r²SCAN", "program": "dft", "energy_above_hull_meV_per_atom": 7, "magnetic_order": "none"}, "notes_on_the_results": {"notes": ["Another cut of this face gives 2.74 J/m², as the mean of its two sides."]}, "run_times": {"this_property": ["The learned potential PET-OMat, first guess at the structure, which DFT may not use (3 atoms): 8 s on 4 vCPUs (Intel Xeon).", "The learned potential PET-OMat, screening and relaxations of candidate slabs, 3 runs (at most 112 atoms): from 26 s (1 face) to 94 s (13 faces) on 16 vCPUs (AMD EPYC), summing to 2.4 min.", "r²SCAN relaxation in a fixed cell (21 atoms, 64 k-points, cell with vacuum, 4 steps): 50 s on 4 vCPUs (AMD EPYC 9R45).", "r²SCAN single point, 3 runs: from 12 s (6 atoms, 2,800 k-points) to 26 s (6 atoms, 2,720 k-points) on 16 vCPUs (AMD EPYC), summing to 61 s.", "r²SCAN single point (3 atoms, 4,320 k-points): 21 s on 4 vCPUs (Intel Xeon 6975P-C).", "r²SCAN relaxation in a fixed cell, 4 runs (cell with vacuum): from 26 s (12 atoms, 140 k-points, 4 steps) to 74 s (30 atoms, 70 k-points, 4 steps) on 16 vCPUs (Intel Xeon), summing to 3.0 min.", "r²SCAN single point, 3 runs: from 46 s (3 atoms, 4,800 k-points) to 73 s (12 atoms, 300 k-points, cell with vacuum) on 4 vCPUs (Intel Xeon), summing to 2.8 min.", "r²SCAN single point, 3 runs (cell with vacuum): from 29 s (24 atoms, 160 k-points) to 84 s (15 atoms, 240 k-points) on 16 vCPUs, summing to 2.7 min.", "Together these used 2.7 vCPU-hours.", "These runs were for 5 cuts of its faces together."]}}